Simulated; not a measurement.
{"formula": "Rb3Ca2US6", "space_group": "C2/m", "property": "magnetic ground state among collinear orders", "method": {"name": "r²SCAN+rVV10", "program": "dft", "known_error": "On compounds of Ce, Yb and the actinides in our tests, it told rightly whether a magnet has a net moment or is an antiferromagnet in 29 of 41, and gave moments to 30 of 43 that have no magnetic order. Its competing phases and elements may have used any of our builds. Put on one zero, their energies agreed within 0.13 meV per atom in nine of ten, but about one magnetic run in fifty ended in another state."}, "notes": ["The moments are spins alone, and a site's is that within a sphere whose radius is about 0.4 of its atom's shortest bond.", "A label such as S1 counts that element's sites, in the structure's order.", "The values with spin–orbit coupling rest on a further run, with no atom moved and the spins started along c. All the others leave it out. A small change in an actinide's spin doesn't show that the coupling matters little.", "A partly filled 5f shell has several states in r²SCAN, and a calculation can end in one that is up to 0.1 eV per atom above the lowest, with another gap and another ranking of the magnetic orders.", "The moments on uranium are the spins alone, without the orbital moment, which opposes the spin and is usually as large or larger. The real moments on uranium, and their order, may be quite different, or they may vanish.", "r²SCAN puts the filled 5f levels of uranium too high and the empty ones too low, so the real gap may be much wider than r²SCAN's.", "With spin–orbit coupling a gap in r²SCAN+rVV10 is usually too narrow, so it needn't be nearer the real one than the gap without."], "caution": "Some of these results are doubtful; see the notes after them.", "values": {"magnetic_order": "ferromagnetic", "kind_of_order_is_decided_in_this_method": false, "net_moment_μB_per_formula_unit": 1.0, "magnetisation_T": 0.035, "site_moments_μB": {"U": 1.21, "S1": -0.05, "S2": -0.05}, "with_spin_orbit": {"sizes_of_spin_moments_μB": {"U": 1.1}, "net_spin_moment_μB_per_formula_unit": 0.93}, "without_it_on_the_same_k_points": {"sizes_of_spin_moments_μB": {"U": 1.21}, "net_spin_moment_μB_per_formula_unit": 1.0}, "list_of_orders": [{"order": "spins opposed in 2/3 of the U–U pairs at 7.09 Å and none at 7.93 Å", "energy_meV_per_magnetic_atom": -0.3}, {"order": "spins opposed in none of the U–U pairs at 7.09 Å and all at 7.93 Å", "energy_meV_per_magnetic_atom": -0.2}, {"order": "spins opposed in 2/3 of the U–U pairs at 7.09 Å and all at 7.93 Å", "energy_meV_per_magnetic_atom": -0.1}, {"order": "parallel spins", "energy_meV_per_magnetic_atom": 0}]}, "structure": {"cell": {"a": 7.089, "b": 12.266, "c": 7.928, "beta": 107.26}, "sites": [["Rb", "2a", 0, 0, 0], ["Rb", "4g", 0, 0.3262, 0], ["Ca", "4h", 0, 0.166, 0.5], ["U", "2d", 0, 0.5, 0.5], ["S", "4i", 0.2551, 0, 0.696], ["S", "8j", 0.22, 0.3443, 0.6931]], "relaxed_in": "r²SCAN+rVV10", "starting_structure": "a calculated one from the Alexandria database"}, "ground_state": {"method": "r²SCAN+rVV10", "program": "dft", "energy_above_hull_meV_per_atom": 0}, "notes_on_the_results": {"notes": ["By their coarse meshes of k-points, the list's energies can be several meV off.", "The magnetic order is undecided, since the lowest states are too close to rank with confidence. One of them has opposed spins and no net moment, and the values are for another. The spins lie 7.1 Å or more apart and hardly couple, so they would be paramagnetic at all but the lowest temperatures.", "No state is clearly lower than this one, of those found from seven collinear starts. The list's distances and energies, per U, are from rougher runs with fewer k-points, on the structure relaxed from parallel spins. With the full k-points, and relaxed only where that promised a gain, the best other state lies 0.2 meV per U lower. That is so slight that parallel spins are shown by convention. In the rougher runs, an opposed order at −0.1 meV per U has a gap in r²SCAN+rVV10 that is 0.07 eV wider than parallel spins'. The list leaves out the state without moments, which lies at +663."]}}